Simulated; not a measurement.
{"material": "Au(111) on Pd₂Si(11−21) (Fe₂P structure)", "family": "metal films on silicides and a germanide", "design": {"metal": "Au(111)", "substrate": "Pd2Si(11-21)"}, "interface": "Au(111) on Pd₂Si(11−21) (Fe₂P structure)", "metal_structure": "fcc", "model": "A clean film on a clean face, at 0 K. It is strained to a common cell with at least six of its atoms to a layer, and never to a smaller one or a multiple of that, even where the two lattices match, so it usually meets the face at many different sites. The work of adhesion is the work to part them, or twice the metal's surface energy if that is less. The contact angle follows from it by the Young–Dupré equation.", "method": "r²SCAN+rVV10 with PAW at 450 eV, in the DFT code. The learned potential PET-MAD searched for the face's reconstruction and the film's placing, and DFT relaxed the lowest that it found, with the ceramic's lower half held and the film's outer layers rigid. There is no dipole correction. Each material's crystal and surface energy, and an insulator's band edges, were calculated once beforehand, and aren't among this design's timed runs.", "check_against_measurements": {"summary": "No measurement of wetting was found for these crystals, so the values are unchecked. On insulating oxides and halides, the same method's changes were 0.73 J/m² off, against 0.84 for predicting none.", "properties": {}}, "work_of_adhesion_J_per_m2": 2.35, "work_to_part_J_per_m2": 2.35, "work_to_part_before_sides_relax_J_per_m2": 2.53, "work_to_part_by_PET_MAD_J_per_m2": 1.71, "given_back_as_sides_relax_J_per_m2": {"film": 0.09, "ceramic": 0.09}, "contact_angle_degrees": 23, "metal_surface_energy_J_per_m2": 1.22, "ceramic_surface_energy_mean_of_both_faces_J_per_m2": 1.76, "first_layer_above_highest_ceramic_atom_angstrom": 1.96, "first_layer_to_nearest_ceramic_atom": {"Au–Si": {"least_angstrom": 2.45, "mean_angstrom": 2.82, "film_atoms": 15, "film_atoms_near_the_least": 11, "near_means_within_angstrom": 0.35}, "Au–Pd": {"least_angstrom": 2.71, "mean_angstrom": 2.82, "film_atoms": 15, "film_atoms_near_the_least": 15, "near_means_within_angstrom": 0.35}}, "in_the_top_angstrom_of_a_cell_of_the_bare_face": "3 Si and 6 Pd", "area_angstrom2": 106.2, "film_principal_strains": [0.0182, -0.0445], "angle_as_laid_between_film_shortest_in_plane_bond_and_face_shortest_repeat_degrees": 0.0, "k_mesh": [4, 2, 1], "crystals": ["Pd₂Si is indexed in P-62m, with a = 6.460 Å, c = 3.479 Å, as DFT relaxed it. It started from the Crystallography Open Database's entry 9017376, which PET-MAD relaxed first."], "structure_relaxed_by_PET_MAD": {"cell_angstrom": [[-1.195, 7.239, 0.0], [-14.675, 0.0, 0.0], [0.0, 0.0, 28.539]], "elements": ["Si", "Si", "Pd", "Pd", "Pd", "Pd", "Pd", "Pd", "Pd", "Pd", "Pd", "Pd", "Pd", "Pd", "Si", "Si", "Si", "Si", "Si", "Si", "Pd", "Pd", "Pd", "Pd", "Pd", "Pd", "Pd", "Pd", "Pd", "Pd", "Pd", "Pd", "Si", "Si", "Si", "Si", "Si", "Si", "Pd", "Pd", "Pd", "Pd", "Pd", "Pd", "Pd", "Pd", "Pd", "Pd", "Pd", "Pd", "Si", "Si", "Si", "Si", "Si", "Si", "Pd", "Pd", "Pd", "Pd", "Pd", "Pd", "Pd", "Pd", "Pd", "Pd", "Pd", "Pd", "Si", "Si", "Si", "Si", "Au", "Au", "Au", "Au", "Au", "Au", "Au", "Au", "Au", "Au", "Au", "Au", "Au", "Au", "Au", "Au", "Au", "Au", "Au", "Au", "Au", "Au", "Au", "Au", "Au", "Au", "Au", "Au", "Au", "Au", "Au", "Au", "Au", "Au", "Au", "Au", "Au", "Au", "Au", "Au", "Au", "Au", "Au", "Au", "Au", "Au", "Au", "Au", "Au", "Au", "Au", "Au", "Au", "Au", "Au", "Au", "Au", "Au", "Au", "Au"], "positions_angstrom": [[-2.716, 5.429, 5.525], [-10.053, 5.429, 5.525], [-1.208, 7.215, 5.5], [-8.545, 7.215, 5.5], [-5.595, 2.074, 5.972], [-12.932, 2.074, 5.972], [-5.034, 4.941, 5.963], [-12.371, 4.941, 5.963], [-2.824, 3.063, 5.966], [-10.161, 3.063, 5.966], [-2.591, 0.247, 6.527], [-9.928, 0.247, 6.527], [-7.85, 4.726, 6.533], [-15.187, 4.726, 6.533], [-0.731, 2.037, 6.469], [-8.068, 2.037, 6.469], [-6.381, 6.849, 6.421], [-13.719, 6.849, 6.421], [-4.485, 3.353, 7.716], [-11.822, 3.353, 7.716], [-2.925, 5.198, 7.933], [-10.262, 5.198, 7.933], [-7.305, 0.107, 8.315], [-14.642, 0.107, 8.315], [-6.812, 2.895, 8.343], [-14.149, 2.895, 8.343], [-4.584, 0.98, 8.31], [-11.921, 0.98, 8.31], [-2.254, 2.586, 8.727], [-9.591, 2.586, 8.727], [-5.613, 5.437, 8.727], [-12.95, 5.437, 8.727], [-3.669, 7.206, 8.978], [-11.006, 7.206, 8.978], [-0.825, 4.793, 8.978], [-8.162, 4.793, 8.978], [-6.166, 1.397, 10.176], [-13.496, 1.369, 10.16], [-4.586, 3.253, 10.224], [-11.926, 3.228, 10.218], [-2.823, 5.372, 10.736], [-10.152, 5.346, 10.729], [-1.155, 0.91, 10.728], [-8.472, 0.9, 10.718], [-7.461, 6.266, 10.701], [-14.791, 6.248, 10.703], [-7.309, 3.454, 11.125], [-14.649, 3.44, 11.102], [-3.95, 0.61, 11.084], [-11.255, 0.576, 11.113], [-5.28, 5.31, 11.318], [-12.645, 5.238, 11.329], [-2.492, 2.856, 11.337], [-9.819, 2.842, 11.314], [-1.715, 6.627, 12.644], [-9.043, 6.599, 12.645], [-6.249, 1.236, 12.714], [-13.566, 1.224, 12.657], [-4.661, 3.513, 13.084], [-11.802, 3.289, 13.066], [-4.019, 6.294, 13.201], [-11.356, 6.066, 13.201], [-1.88, 4.287, 13.17], [-9.157, 4.246, 13.161], [-6.752, 5.66, 13.268], [-14.156, 5.755, 13.311], [-1.555, 1.552, 13.353], [-9.135, 1.432, 13.299], [-7.083, 3.266, 13.723], [-14.3, 3.362, 13.582], [-3.94, 1.195, 13.569], [-11.474, 0.767, 13.716], [-18.586, 9.5, 15.741], [-18.347, 14.292, 15.653], [-16.966, 11.921, 15.792], [-21.492, 9.45, 15.562], [-21.338, 14.266, 15.643], [-19.888, 11.912, 15.618], [-24.381, 9.523, 15.836], [-24.317, 14.298, 15.172], [-22.868, 11.933, 15.859], [-27.282, 9.542, 15.705], [-27.135, 14.342, 15.819], [-25.81, 11.938, 15.754], [-30.325, 9.462, 15.744], [-30.084, 14.357, 15.732], [-28.687, 11.896, 15.536], [-18.456, 11.07, 18.196], [-17.076, 8.656, 18.198], [-16.891, 13.495, 18.197], [-21.36, 11.07, 18.187], [-20.012, 8.657, 18.155], [-19.821, 13.483, 18.164], [-24.304, 11.084, 18.257], [-22.905, 8.654, 18.143], [-22.743, 13.509, 18.178], [-27.261, 11.087, 18.173], [-25.872, 8.67, 18.238], [-25.658, 13.513, 18.188], [-30.171, 11.084, 18.201], [-28.81, 8.664, 18.195], [-28.627, 13.477, 18.198], [-18.361, 12.659, 20.672], [-16.985, 10.246, 20.672], [-15.608, 7.833, 20.672], [-21.296, 12.659, 20.672], [-19.92, 10.246, 20.672], [-18.543, 7.833, 20.672], [-24.231, 12.659, 20.672], [-22.855, 10.246, 20.672], [-21.478, 7.833, 20.672], [-27.166, 12.659, 20.672], [-25.79, 10.246, 20.672], [-24.413, 7.833, 20.672], [-30.101, 12.659, 20.672], [-28.725, 10.246, 20.672], [-27.348, 7.833, 20.672], [-18.483, 9.442, 23.039], [-18.301, 14.268, 23.039], [-16.924, 11.855, 23.039], [-21.418, 9.442, 23.039], [-21.236, 14.268, 23.039], [-19.859, 11.855, 23.039], [-24.352, 9.442, 23.039], [-24.171, 14.268, 23.039], [-22.794, 11.855, 23.039], [-27.288, 9.442, 23.039], [-27.106, 14.268, 23.039], [-25.729, 11.855, 23.039], [-30.222, 9.442, 23.039], [-30.04, 14.268, 23.039], [-28.664, 11.855, 23.039]]}, "structure_relaxed_by_DFT": {"cell_angstrom": [[-1.195, 7.239, 0.0], [-14.675, 0.0, 0.0], [0.0, 0.0, 28.539]], "elements": ["Si", "Si", "Pd", "Pd", "Pd", "Pd", "Pd", "Pd", "Pd", "Pd", "Pd", "Pd", "Pd", "Pd", "Si", "Si", "Si", "Si", "Si", "Si", "Pd", "Pd", "Pd", "Pd", "Pd", "Pd", "Pd", "Pd", "Pd", "Pd", "Pd", "Pd", "Si", "Si", "Si", "Si", "Si", "Si", "Pd", "Pd", "Pd", "Pd", "Pd", "Pd", "Pd", "Pd", "Pd", "Pd", "Pd", "Pd", "Si", "Si", "Si", "Si", "Si", "Si", "Pd", "Pd", "Pd", "Pd", "Pd", "Pd", "Pd", "Pd", "Pd", "Pd", "Pd", "Pd", "Si", "Si", "Si", "Si", "Au", "Au", "Au", "Au", "Au", "Au", "Au", "Au", "Au", "Au", "Au", "Au", "Au", "Au", "Au", "Au", "Au", "Au", "Au", "Au", "Au", "Au", "Au", "Au", "Au", "Au", "Au", "Au", "Au", "Au", "Au", "Au", "Au", "Au", "Au", "Au", "Au", "Au", "Au", "Au", "Au", "Au", "Au", "Au", "Au", "Au", "Au", "Au", "Au", "Au", "Au", "Au", "Au", "Au", "Au", "Au", "Au", "Au", "Au", "Au"], "positions_angstrom": [[-2.716, 5.429, 5.525], [-10.053, 5.429, 5.525], [-1.208, 7.215, 5.5], [-8.545, 7.215, 5.5], [-5.595, 2.074, 5.972], [-12.932, 2.074, 5.972], [-5.034, 4.941, 5.963], [-12.371, 4.941, 5.963], [-2.824, 3.063, 5.966], [-10.161, 3.063, 5.966], [-2.591, 0.247, 6.527], [-9.928, 0.247, 6.527], [-7.85, 4.726, 6.533], [-15.187, 4.726, 6.533], [-0.731, 2.037, 6.469], [-8.068, 2.037, 6.469], [-6.381, 6.849, 6.421], [-13.719, 6.849, 6.421], [-4.485, 3.353, 7.716], [-11.822, 3.353, 7.716], [-2.925, 5.198, 7.933], [-10.262, 5.198, 7.933], [-7.305, 0.107, 8.315], [-14.642, 0.107, 8.315], [-6.812, 2.895, 8.343], [-14.149, 2.895, 8.343], [-4.584, 0.98, 8.31], [-11.921, 0.98, 8.31], [-2.254, 2.586, 8.727], [-9.591, 2.586, 8.727], [-5.613, 5.437, 8.727], [-12.95, 5.437, 8.727], [-3.669, 7.206, 8.978], [-11.006, 7.206, 8.978], [-0.825, 4.793, 8.978], [-8.162, 4.793, 8.978], [-6.167, 1.388, 10.163], [-13.508, 1.369, 10.14], [-4.584, 3.246, 10.209], [-11.939, 3.218, 10.214], [-2.834, 5.372, 10.728], [-10.16, 5.334, 10.724], [-1.165, 0.914, 10.72], [-8.469, 0.897, 10.712], [-7.471, 6.264, 10.7], [-14.806, 6.258, 10.69], [-7.306, 3.442, 11.097], [-14.677, 3.453, 11.088], [-3.958, 0.598, 11.062], [-11.254, 0.546, 11.08], [-5.289, 5.302, 11.285], [-12.668, 5.216, 11.307], [-2.51, 2.854, 11.328], [-9.831, 2.831, 11.299], [-1.72, 6.645, 12.621], [-9.056, 6.589, 12.621], [-6.247, 1.22, 12.696], [-13.577, 1.263, 12.601], [-4.618, 3.512, 13.043], [-11.737, 3.278, 13.04], [-4.021, 6.307, 13.156], [-11.375, 6.058, 13.159], [-1.866, 4.297, 13.137], [-9.135, 4.237, 13.122], [-6.731, 5.647, 13.239], [-14.169, 5.804, 13.276], [-1.554, 1.568, 13.333], [-9.159, 1.423, 13.271], [-7.057, 3.266, 13.655], [-14.243, 3.417, 13.542], [-3.934, 1.201, 13.533], [-11.494, 0.773, 13.653], [-18.602, 9.444, 15.695], [-18.304, 14.239, 15.547], [-16.954, 11.846, 15.742], [-21.521, 9.395, 15.485], [-21.329, 14.232, 15.576], [-19.874, 11.872, 15.525], [-24.372, 9.481, 15.772], [-24.333, 14.238, 15.12], [-22.848, 11.891, 15.798], [-27.253, 9.492, 15.666], [-27.137, 14.286, 15.764], [-25.79, 11.896, 15.698], [-30.297, 9.413, 15.647], [-30.059, 14.302, 15.703], [-28.676, 11.841, 15.428], [-18.457, 11.056, 18.082], [-17.072, 8.646, 18.043], [-16.896, 13.484, 18.065], [-21.349, 11.058, 18.063], [-20.014, 8.641, 18.045], [-19.82, 13.472, 18.008], [-24.301, 11.072, 18.144], [-22.901, 8.641, 18.028], [-22.736, 13.496, 18.067], [-27.26, 11.076, 18.048], [-25.87, 8.656, 18.134], [-25.646, 13.503, 18.074], [-30.161, 11.071, 18.083], [-28.807, 8.655, 18.076], [-28.629, 13.459, 18.084], [-18.358, 12.704, 20.487], [-16.982, 10.291, 20.487], [-15.605, 7.878, 20.487], [-21.293, 12.704, 20.487], [-19.917, 10.291, 20.487], [-18.54, 7.878, 20.487], [-24.228, 12.704, 20.487], [-22.852, 10.291, 20.487], [-21.475, 7.878, 20.487], [-27.163, 12.704, 20.487], [-25.787, 10.291, 20.487], [-24.41, 7.878, 20.487], [-30.098, 12.704, 20.487], [-28.722, 10.291, 20.487], [-27.345, 7.878, 20.487], [-18.48, 9.486, 22.854], [-18.298, 14.313, 22.854], [-16.921, 11.9, 22.854], [-21.415, 9.486, 22.854], [-21.233, 14.313, 22.854], [-19.856, 11.9, 22.854], [-24.35, 9.486, 22.854], [-24.168, 14.313, 22.854], [-22.791, 11.9, 22.854], [-27.284, 9.486, 22.854], [-27.103, 14.313, 22.854], [-25.726, 11.9, 22.854], [-30.219, 9.486, 22.854], [-30.038, 14.313, 22.854], [-28.661, 11.9, 22.854]]}, "run_times": ["search of a film's placings with PET-MAD (132 atoms): 86 s on 16 vCPUs (AMD EPYC).", "r²SCAN+rVV10 relaxation of a slab, 5 runs (60 to 132 atoms): 86 to 532 s each on 16 vCPUs (AMD EPYC)."]}